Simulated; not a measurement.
{"formula": "CsBF4", "space_group": "Pnma", "property": "point defect", "of": {"defect": "B vacancy"}, "method": {"name": "r²SCAN supercell at one k-point, searched from several starting structures in PBEsol, corrected for its size, and set against HSE06's band edges", "program": "VASP 6.6.1, with our DFT code for the band edges and the permittivity, and pydefect 0.10.1 for the correction"}, "notes": ["Charges from +3 to −3 were calculated, in a supercell of 48 atoms whose images lie 9.5 Å apart. There, at one mean-value k-point, away from Γ, VASP relaxed 44 defect structures with PBEsol, and then, with r²SCAN, the best at each charge that the defect held. A relaxation stops, often at its first step in the second functional, once it is predicted to gain under 4 meV more in the first or 8 meV in the second, and that gain is counted. One that runs out of steps may have up to 50 meV left. The size correction (after Kumagai and Oba) uses a static permittivity of 4.2 to 5.4 by axis.", "Only the nearest neighbours are listed, so longer bonds may be left out.", "The remaining notes are on the crystal's structure and ground state.", "The gap of a halide in r²SCAN is typically 25 to 35% too narrow, by our tests."], "caution": "Some of these results are doubtful; see the notes after them.", "values": {"stable_charges": null, "transition_levels": null, "formation_energy_with_fermi_level_at_valence_band_top_eV": null, "formation_energy_with_fermi_level_in_mid_gap_eV": null}, "structure": {"cell": {"a": 9.73, "b": 5.702, "c": 7.653}, "sites": [["Cs", "4c", 0.1967, 0.25, 0.1559], ["B", "4c", 0.0406, 0.25, 0.7047], ["F", "4c", 0.1237, 0.25, 0.556], ["F", "4c", 0.4013, 0.25, 0.8405], ["F", "8d", 0.0693, 0.0494, 0.806]], "relaxed_in": "r²SCAN", "starting_structure": "a measured one from the Crystallography Open Database"}, "ground_state": {"method": "r²SCAN", "program": "our DFT code", "energy_above_hull_meV_per_atom": 0, "magnetic_order": "none"}, "notes_on_the_results": {"notes": ["The band edges are HSE06's, by our DFT code, 10.0 eV apart. Aligned by the mean electrostatic potential, HSE06's valence-band top lies 1.15 eV below r²SCAN's, and its conduction-band bottom 0.16 eV above r²SCAN's, whose gap is 8.74 eV with the supercell's settings. Unless it is said below, a deep level stays put while those edges move, so its depth changes by that edge's shift.", "The defect's levels aren't settled, since at a charge of −2 a run didn't finish or didn't settle.", "The study goes on without counting those runs of the defect, so none of the numbers below is settled. As the Fermi level rises through the gap, the defect's charge goes from +1 to 0, then −1, then −2, then −3. (+1/0) lies 2.43 eV above the valence-band top and 7.61 eV below the conduction-band bottom. (0/−1) lies 3.45 eV above the valence-band top and 6.58 eV below the conduction-band bottom. (−1/−2) isn't settled: it comes out 3.88 eV above the valence-band top and 6.16 eV below the conduction-band bottom, but would move towards the trapped hole's level by as much as that one is too deep. The crossing (−1/−3) doesn't depend on that, and lies 5.48 eV above the valence-band top. (−2/−3) lies 7.07 eV above the valence-band top and 2.97 eV below the conduction-band bottom: its hole traps itself on a pair of F that were 3.99 Å apart. That comes from the closed shell's own orbital, counted from the band edge, which avoids the self-interaction that spreads such a carrier. This level moves with that edge, so HSE06's shift is no part of its depth.", "At a charge of −3, one F atom nearby moves 1.5 Å away from the site, and then has 3 Cs at 2.76 Å, 5 F at 2.76 to 3.35 Å and 1 B at 3.32 Å, while 2 other F atoms move 1.2 to 1.4 Å away from the site. At a charge of −1, one F atom nearby moves 1.9 Å, into the empty site, and then has 2 F at 1.72 Å, while one other F atom moves 1.2 Å away from the site. At a charge of 0, with one unpaired electron and 99% of the atoms' spin on two F, its 4 nearest F (at first 1.40 Å away) move about 0.1 Å outwards, and two F have formed a bond of 1.40 Å. At a charge of +1, one F atom nearby moves 2.1 Å, and then has 1 F at 1.46 Å, while 2 other F atoms move 1.4 to 1.8 Å, and 4 atoms have between them formed 2 F–F bonds of 1.45 Å. At a charge of −2 the defect has the trapped hole. It is shared by two F, which close from 3.99 to 2.08 Å and hold 57% and 41% of its orbital.", "Formation energy, not settled: 0.53 eV with the Fermi level in mid-gap (0.80 eV at the valence-band top and −12.48 eV at the conduction-band bottom), under the conditions of growth that favour the defect most, with a chemical potential, counted from the element at 0 K, of −10.58 eV for B, in equilibrium with F₂ gas at 1000 K and 1 bar and solid CsF from the Materials Project. Under the conditions that favour it least, it costs 10.58 eV more. Where the energy is below zero, the defect would form until it had moved the Fermi level.", "At a charge of 0 the defect can capture an electron from the conduction-band bottom, which frees 6.58 eV. Its luminescence isn't settled, since the run at a charge of −1 with the atoms held didn't finish.", "At a charge of +3, 0, −1 and −2 at least one starting structure didn't settle, or rearranged the whole cell, and is left out. At a charge of −1 or above, the vacancy's holes can bond the anions around it in many ways. So further starting structures brought those anions together, or moved one towards the empty site. The most promising new structures, if any, were also relaxed in r²SCAN, and count where it finds them clearly lower. A still lower one isn't ruled out.", "The remaining notes are on the crystal's structure and ground state.", "Learned potentials relaxed some other structures of this formula and put them higher, and DFT didn't calculate them, so one may still be lower."], "on_the_method": {"known_error": "This sort of defect wasn't checked systematically, but donors' levels deeper than 0.1 eV were 0.4 eV from measured ones on average, and anion vacancies' 0.6 eV; formation energies were 0.5 eV off for Schottky and Frenkel pairs, nearly all in halides, and a like calculation of neutral oxygen vacancies was 0.8 eV off."}}, "run_times": {"this_property": ["Our DFT code, r²SCAN single point (24 atoms, 24 k-points): 24 s on 4 vCPUs (Intel Xeon).", "Our DFT code, HSE06 single point (24 atoms, 18 k-points): 45 s on 16 vCPUs (AMD EPYC).", "Our DFT code, r²SCAN single point with band energies (24 atoms, 54 k-points, bands at 4 k-points): 34 s on 4 vCPUs (Intel Xeon).", "Our DFT code, r²SCAN DFPT Γ-point phonons, permittivity and Born charges with their ground state (24 atoms, 24 k-points, further k-points of its own for the field's response): 32 s on 16 vCPUs (AMD EPYC).", "pydefect, finite-size charge corrections, 52 runs: 1 to 5 s each on 4 vCPUs, summing to 1.8 min.", "Its runs, timed or not, include those on the perfect crystal, and any on an element, but not those behind its hull of competing phases."]}}